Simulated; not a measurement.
{"formula": "Mg7Si4O14(OH)2", "space_group": "C2", "property": "relaxed structure and ground state", "method": {"name": "r²SCAN0", "program": "dft", "in_general": "The crystal is relaxed with density functional theory in a plane-wave PAW code, using r²SCAN0, a hybrid of r²SCAN with a quarter of exact exchange, with spin. DFT starts from a learned potential's guess (PET-MAD or PET-OMat) where that lies near the starting structure, and from the starting structure too where the guess goes far. A few collinear magnetic orders are tried wherever a moment survives, and the relaxation keeps the starting symmetry unless such an order lowers it. All this is at 0 K, for perfectly ordered crystals, without zero-point energy, spin–orbit coupling, a Hubbard U or long-range dispersion forces. Here r²SCAN relaxes each crystal first and searches its magnetic orders. r²SCAN0 then relaxes it again on a coarser k-mesh, and its energy is corrected to the usual mesh by the change that r²SCAN shows between the two. In HSE06, where we tested it, that leaves an error of about 2 meV per atom in an insulator, and up to 20 in a metal. Where both functionals give a crystal no moments and a gap of over 0.15 eV, and r²SCAN shows that the coarser mesh displaces its structure, that is corrected in the same way.", "caveats": ["Real hydrous wadsleyite has its Mg vacancies mostly on one site, at random, with H on the O beside them. This is an ordered model of it."]}, "values": {"volume_Å3_per_atom": 9.13, "density_g_per_cm3": 3.39, "formation_energy_eV_per_atom": -2.894, "band_gap_eV": 7.87, "least_direct_gap_eV": 7.87, "magnetic_order": "none"}, "structure": {"cell": {"a": 10.123, "b": 11.526, "c": 5.635, "beta": 126.35}, "sites": [["Mg", "2a", 0, 0, 0], ["Mg", "2a", 0, 0.2691, 0], ["Mg", "2b", 0, -0.0078, 0.5], ["Mg", "4c", 0.2214, 0.6344, 0.9799], ["Mg", "4c", 0.2285, 0.3785, -0.049], ["H", "4c", 0.0662, 0.1692, 0.4098], ["Si", "4c", 0.1369, 0.5055, 0.3819], ["Si", "4c", 0.1339, 0.7612, 0.3882], ["O", "4c", 0.0105, 0.4004, 0.2512], ["O", "4c", 0.0044, 0.8691, 0.2534], ["O", "4c", 0.0184, 0.1287, 0.7683], ["O", "4c", 0.0347, 0.6329, 0.2873], ["O", "4c", 0.2488, 0.5073, 0.2596], ["O", "4c", 0.2508, 0.5089, 0.7428], ["O", "4c", 0.2407, 0.7546, 0.2628], ["O", "4c", 0.2474, 0.7599, 0.7483]], "relaxed_in": "r²SCAN0", "starting_structure": "a guess, made by putting two H in place of one Mg in eight in wadsleyite from the Crystallography Open Database", "before_relaxation": {"space_group": "C2", "cell": {"a": 10.033, "b": 11.438, "c": 5.7, "beta": 124.62}, "sites": [["Mg", "2a", 0, 0, 0], ["Mg", "2a", 0, 0.245, 0], ["Mg", "2b", 0, 0, 0.5], ["Mg", "4c", 0.2203, 0.6225, 0.9703], ["Mg", "4c", 0.25, 0.3725, 0], ["H", "4c", 0.0591, 0.1629, 0.3849], ["Si", "4c", 0.1331, 0.4923, 0.3831], ["Si", "4c", 0.1331, 0.7527, 0.3831], ["O", "4c", 0.0054, 0.3827, 0.2554], ["O", "4c", 0.0054, 0.8623, 0.2554], ["O", "4c", 0.0331, 0.1225, 0.7831], ["O", "4c", 0.0331, 0.6225, 0.2831], ["O", "4c", 0.2425, 0.4951, 0.2538], ["O", "4c", 0.2425, 0.4951, 0.7312], ["O", "4c", 0.2425, 0.7499, 0.2538], ["O", "4c", 0.2425, 0.7499, 0.7312]]}}, "notes_on_the_results": {"notes": ["Relaxed Mg₇Si₄O₁₄(OH)₂: space group C2, 29 atoms in the primitive cell, 9.13 Å³ per atom, 3.39 g/cm³", "Neighbours: Mg1 and Mg3 have 6 O at 2.00 to 2.11 Å [MgO₆ octahedron, angles 83 to 97°]. Mg2, Mg4 and Mg5 have 6 O at 1.99 to 2.25 Å [MgO₆ octahedron, uneven bonds, angles 79 to 108°]. H has 1 O at 0.97 Å, and faces 1 O at 1.98 Å (O–H···O 169°). Si1 and Si2 have 4 O at 1.59 to 1.69 Å [SiO₄ tetrahedron, angles 103 to 113°]. O1 and O7 have 1 Si at 1.59 to 1.61 Å and 2 Mg at 1.99 to 2.03 Å. O2, O5, O6 and O8 have 1 Si at 1.63 to 1.64 Å and 3 Mg at 2.00 to 2.25 Å. O3 has 1 H at 0.97 Å and 4 Mg at 2.06 to 2.15 Å. O4 has 2 Si at 1.69 Å (122° apart) and 1 Mg at 2.09 Å. The shortest Mg–Mg distance is 2.79 Å, Si–Si 2.95 Å and Mg–Si 3.12 Å.", "DFT ends in this structure both from the starting structure and from a learned potential's guess. Those two relaxations were in r²SCAN, from whose result r²SCAN0 went on.", "Formation energy: −2.894 eV per atom, from hcp Mg (space group P6_3/mmc), H₂ molecules, Si (space group Fd-3m) and O₂ molecules.", "Magnetism: no moments.", "r²SCAN had relaxed the crystal to 9.30 Å³ per atom.", "Band gap (r²SCAN0): 7.87 eV, direct, at Γ. On this structure r²SCAN's gap is 5.53 eV, and direct."]}, "run_times": {"this_calculation": ["The learned potential PET-MAD, first guess at the structure, which DFT may not use (29 atoms): 25 s on 4 vCPUs (AMD EPYC).", "r²SCAN single point, 4 runs (29 atoms): from 9 s (36 k-points, spin-polarised) to 41 s (168 k-points) on 16 vCPUs, summing to 90 s.", "r²SCAN single point (29 atoms, 12 k-points): 10 s on 4 vCPUs (Intel Xeon).", "r²SCAN relaxation, 2 runs (29 atoms): 8 s (36 k-points, 4 steps) and 11 s (24 k-points, 6 steps) on 16 vCPUs (AMD EPYC).", "r²SCAN0 relaxation (29 atoms, 12 k-points, 5 steps): 50 s on 16 vCPUs (AMD EPYC).", "r²SCAN single point with band energies, 2 runs (29 atoms, 36 k-points): 18 s (bands at 65 k-points) and 22 s (bands at 23 k-points) on 16 vCPUs.", "r²SCAN0 single point with band energies (29 atoms, 24 k-points, bands at 1 k-point): 88 s on 16 vCPUs (Intel Xeon).", "Together these used 79 vCPU-minutes."]}}